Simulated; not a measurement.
{"formula": "YbVO4", "space_group": "I4_1/amd", "property": "relaxed structure and ground state", "method": {"name": "LDA", "program": "dft", "in_general": "The crystal is relaxed with density functional theory in a plane-wave PAW code, using LDA, the local density approximation, with spin. DFT starts from a learned potential's guess (PET-MAD or PET-OMat) where that lies near the starting structure, and from the starting structure too where the guess goes far. A few collinear magnetic orders are tried wherever a moment survives, and the relaxation keeps the starting symmetry unless such an order lowers it. All this is at 0 K, for perfectly ordered crystals, without zero-point energy, spin–orbit coupling, a Hubbard U or long-range dispersion forces.", "caveats": ["The ground state's runs didn't search the filling of the open d or f shell, so a state of lower energy, perhaps with a gap, may have been missed.", "Its PAW files were made for PBE, and in tests two programs' LDA formation energies typically differed by 0.01 eV per atom, and by 0.02 in oxides."]}, "notes": ["Yb's 4f electrons are in the valence. Functionals often place such levels poorly, and we haven't tested LDA on them."], "values": {"volume_Å3_per_atom": 12.39, "density_g_per_cm3": 6.43, "formation_energy_eV_per_atom": -3.031, "band_gap_eV": 0.0, "magnetic_order": "ferromagnetic", "net_spin_moment_μB_per_formula_unit": 1.0, "largest_atomic_spin_moment_μB": 0.84}, "structure": {"origin_choice": 2, "cell": {"a": 6.963, "c": 6.134}, "sites": [["Yb", "4a", 0, 0.75, 0.125], ["V", "4b", 0, 0.25, 0.375], ["O", "16h", 0, 0.0624, 0.199]], "relaxed_in": "LDA", "starting_structure": "a calculated one from the Materials Project", "before_relaxation": {"space_group": "I4_1/amd", "origin_choice": 2, "cell": {"a": 7.285, "c": 6.414}, "sites": [["Yb", "4a", 0, 0.75, 0.125], ["V", "4b", 0, 0.25, 0.375], ["O", "16h", 0, 0.0632, 0.2066]]}}, "notes_on_the_results": {"notes": ["Relaxed YbVO₄: space group I4_1/amd, 12 atoms in the primitive cell, 12.39 Å³ per atom, 6.43 g/cm³", "Neighbours: Yb has 8 O (4 at 2.22 and 4 at 2.38 Å) [distorted YbO₈ triangular dodecahedron]. V has 4 O at 1.69 Å [VO₄ tetrahedron, angles 101 to 114°]. O has 1 V at 1.69 Å and 2 Yb at 2.22 and 2.38 Å. The shortest Yb–V distance is 3.07 Å, Yb–Yb 3.80 Å and V–V 3.80 Å.", "Formation energy: −3.031 eV per atom, from fcc Yb (space group Fm-3m), bcc V (space group Im-3m) and O₂ molecules.", "Magnetism: ferromagnetic, with a net moment of 1.00 μB per formula unit (μ₀M = 0.157 T). The moments within atomic spheres, whose radii are about 0.4 of each atom's shortest bond and so grow with it, are Yb 0.84, O 0.04 μB.", "This is the lowest state found from 14 collinear starts. On the structure relaxed from parallel spins, rougher runs with fewer k-points give the states these energies in meV per Yb, by the share of Yb–Yb pairs that are opposed: parallel, 0; 1/4 at 3.80 Å, 1/4 at 5.77 Å and half at 5.80 Å, +13.9; 1/4 at 3.80 Å, 3/4 at 5.77 Å and half at 5.80 Å, +19.3; half at 3.80 Å, half at 5.77 Å and half at 5.80 Å, +22; all at 3.80 Å, all at 5.77 Å and none at 5.80 Å, +42. With the full k-points, and relaxed only where that promised a gain, the best other state of short period lies 19.3 meV per Yb higher. An order that turns over less often, as with two layers up and two down, or unevenly, as with one spin in four, lies closer to parallel spins, at +13.4 meV per Yb with the full k-points, but isn't counted as the best other state. The list leaves out further states, from +28 up.", "Band gap (LDA): none, so it is a metal. The density of states at the Fermi level, averaged over about 0.1 eV, is 2.14 per eV per atom. Its spin polarisation is 100%, in favour of the minority spin. It is a half-metal: the majority spin has a gap of 2.88 eV, with the Fermi level 0.44 eV above the gap's lower edge."]}, "run_times": {"this_calculation": ["LDA single point, 17 runs: from 10 s (12 atoms, 4×4×4 k-mesh, spin-polarised) to 2.0 min (12 atoms, 72 k-points, spin-polarised, light settings) on 4 vCPUs, summing to 14 min.", "LDA single point, 6 runs (spin-polarised): from 11 s (24 atoms, 108 k-points, light settings) to 3.5 min (48 atoms, 144 k-points) on 16 vCPUs (AMD EPYC), summing to 6.6 min.", "LDA relaxation, 3 runs (spin-polarised): from 19 s (12 atoms, 256 k-points, 6 steps) to 5.5 min (48 atoms, 144 k-points, 5 steps) on 16 vCPUs, summing to 7.2 min.", "LDA single point with band energies (12 atoms, 576 k-points, bands at 149 k-points, spin-polarised): 16 s on 16 vCPUs (AMD EPYC).", "LDA single point with band energies (12 atoms, 576 k-points, bands at 14 k-points, spin-polarised): 63 s on 4 vCPUs (AMD EPYC).", "Together these used 4.8 vCPU-hours."]}}